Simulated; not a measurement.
{"formula": "ZnBeTe2", "space_group": "Pmn2_1", "property": "point defect", "of": {"defect": "Be vacancy"}, "method": {"name": "HSE06 supercell at one k-point, with the atoms held where r²SCAN+rVV10 left them after a search in PBEsol, and corrected for its size", "program": "VASP 6.6.1, with our DFT code for the band gap and the permittivities, and pydefect 0.10.1 for the correction"}, "notes": ["Charges from +4 to −2 were calculated, in a supercell of 48 atoms whose images lie 10.2 Å apart. There, at one mean-value k-point, away from Γ, VASP relaxed 32 defect structures with PBEsol, and then, with r²SCAN+rVV10, the best at each charge that the defect held. A relaxation stops, often at its first step in the second functional, once it is predicted to gain under 4 meV more in the first or 8 meV in the second, and that gain is counted. One that runs out of steps may have up to 50 meV left. The size correction (after Kumagai and Oba) uses a static permittivity of 9.2 to 9.4 by axis.", "At a charge of 0 or above, the vacancy's holes can bond the anions around it in many ways. So further starting structures brought those anions together, or moved one towards the empty site. The most promising new structures, if any, were also relaxed in r²SCAN+rVV10, and count where it finds them clearly lower. A still lower one isn't ruled out.", "The remaining notes are on the crystal's structure and ground state.", "The gap in r²SCAN+rVV10 is typically 20 to 30% too narrow, by our tests.", "With spin–orbit coupling a gap in r²SCAN+rVV10 is usually too narrow, so it needn't be nearer the real one than the gap without."], "caution": "Some of these results are doubtful; see the notes after them.", "values": {"host_band_gap_eV": 2.63, "stable_charges": [0, -1, -2], "transition_levels": [{"charges": "0/-1", "above_valence_band_eV": null, "below_conduction_band_eV": null}, {"charges": "-1/-2", "above_valence_band_eV": null, "below_conduction_band_eV": null}]}, "structure": {"cell": {"a": 4.134, "b": 8.298, "c": 5.859}, "sites": [["Zn", "2a", 0, 0.1342, 0], ["Be", "2a", 0, 0.6169, 0.0014], ["Te", "2a", 0, 0.3887, 0.2672], ["Te", "2a", 0, 0.8625, 0.229]], "relaxed_in": "r²SCAN+rVV10", "starting_structure": "a calculated one from the Alexandria database"}, "ground_state": {"method": "r²SCAN+rVV10", "program": "our DFT code", "energy_above_hull_meV_per_atom": 13, "magnetic_order": "none"}, "notes_on_the_results": {"notes": ["VASP then ran HSE06 on four of the defect's structures and on the perfect cell, with the atoms held. Those are the states that were stable in r²SCAN or might become so, and the hybrid hasn't tested any other charge. The valence-band top is the perfect cell's highest level, moved by r²SCAN's step from its k-point to the true top, and the gap of 2.6 eV is HSE06's by our DFT code. These values leave out spin–orbit coupling, which narrows the ground state's gap by 0.25 eV.", "A carrier is widely spread in the hybrid. In so small a cell its exchange with itself and the size correction then make its level too deep, so that isn't settled. In our tests such acceptors came out 0.15 to 0.35 eV deeper than measured.", "As the Fermi level rises through the gap, the defect's charge goes from 0 to −1, then −2. (0/−1) isn't settled, and came out 0.01 eV above the valence-band top and 2.62 eV below the conduction-band bottom. (−1/−2) isn't settled, and came out 0.58 eV above the valence-band top and 2.05 eV below the conduction-band bottom. No positive state was found to be stable in the gap (though the crossing (+1/0) lies only 0.06 eV inside the valence band).", "Counting from the valence-band top, the study from r²SCAN+rVV10's energies, in the same gap, has (0/−1) not settled; (−1/−2) at 0.39 eV.", "At a charge of −2, its 4 nearest Te (at first 2.44 to 2.48 Å away) move about 0.05 Å inwards. At a charge of −1, with one unpaired electron and 62% of the atoms' spin on three Te, its 4 nearest Te (at first 2.44 to 2.48 Å away) move about 0.05 Å inwards. At a charge of 0, its 4 nearest Te (at first 2.44 to 2.48 Å away) move by up to 0.1 Å outwards and 0.2 Å inwards.", "At a charge of 0 and −1 a carrier has a wide orbital, which in so small a cell gains up to 0.11 eV too much by exchange with itself, so it may be bound that much less.", "HSE06 often makes so wide a gap too narrow, by a few tenths of an eV or, in the widest, by over 2 eV, so levels may lie further from one edge or both than is given, and one just inside the true gap may be missed."], "on_the_method": {"known_error": "This sort of defect wasn't checked systematically, but donors' levels deeper than 0.1 eV were 0.3 eV from measured ones on average, and anion vacancies' 0.5 eV."}}, "run_times": {"this_property": ["Our DFT code, r²SCAN single point, 2 runs (8 atoms): 7 s (48 k-points) and 15 s (210 k-points) on 4 vCPUs (AMD EPYC).", "Our DFT code, r²SCAN single point with band energies, 2 runs (8 atoms, 48 k-points): 13 s (bands at 18 k-points) and 26 s (bands at 87 k-points) on 4 vCPUs (AMD EPYC).", "Our DFT code, HSE06 single point with band energies (8 atoms, 64 k-points, bands at 1 k-point): 46 s on 16 vCPUs (Intel Xeon).", "Our DFT code, r²SCAN single point with band energies (8 atoms, 108 k-points, bands at 4 k-points): 11 s on 4 vCPUs (Intel Xeon).", "Our DFT code, r²SCAN DFPT Γ-point phonons, permittivity and Born charges with their ground state (8 atoms, 80 k-points, 350-point k-mesh for the density and further k-points of its own for the field's response): 74 s on 16 vCPUs (Intel Xeon).", "pydefect, finite-size charge corrections, 31 runs: 1 to 3 s each on 4 vCPUs (AMD EPYC), summing to 70 s.", "Its runs, timed or not, include those on the perfect crystal, and the semilocal search for the defect's structures."]}}